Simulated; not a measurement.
{"formula": "CaPb2Br6", "space_group": "R-3m", "property": "refractive index and optical absorption", "method": {"name": "r²SCAN+rVV10 by independent particles, moved to HSE06's gap, without excitons, local fields, phonons or spin–orbit coupling", "program": "dft", "known_error": "In our tests on 54 crystals with direct gaps over 1.2 eV, it missed the refractive index measured below the gap by 3% on average, while Abbe numbers were about a quarter too high, and absorption near the edge was often only half the measured."}, "notes": ["Local fields would lower the index and the absorption most for light polarised perpendicular to its layers. In our tests on four layered semiconductors, that index less the one within the layers was 0.2 to 0.6 too high, so a large birefringence may be half the real one, and a small one many times too small or of the wrong sign. If p, d or f levels of Pb form a band edge, spin–orbit coupling mixes them, which can brighten a weak or forbidden transition, though not one that parity forbids, and can shrink the spread between polarisations.", "The onsets share the error of HSE06's gap. In our tests on 56 compounds of Tl, Pb or Bi, HSE06 without spin–orbit coupling missed the measured gap by 0.5 eV on average, and was usually too wide.", "If this is a halide perovskite, its gap with the coupling is far too narrow: in our tests by 0.5 eV with germanium, and in static cubic cells by 1.1 to 2.1 with tin and 1.5 with lead.", "The remaining notes are on the crystal's structure and ground state.", "Without spin–orbit coupling, the gap in r²SCAN+rVV10 of a halide of Tl or Pb is typically about 10% too narrow.", "With spin–orbit coupling a gap in r²SCAN+rVV10 is usually too narrow, so it needn't be nearer the real one than the gap without."], "caution": "Some of these results are doubtful; see the notes after them.", "values": {"refractive_index_at_long_wavelengths": 2.07, "electronic_permittivity": 4.29, "refractive_index_at_589_nm": 2.16, "refractive_index_at_589_nm_by_polarisation": {"across c": 2.18, "along c": 2.12}, "birefringence_at_long_wavelengths": 0.052, "birefringence_at_589_nm": 0.059, "abbe_number": 17, "onset_of_direct_absorption_at_1_per_μm_eV": 3.86, "onset_above_band_gap_eV": 0.34, "onset_of_direct_absorption_at_10_per_μm_eV": 4.32, "direct_absorption_at_589_nm_per_μm": 0, "efficiency_of_an_ideal_solar_cell_0.5_μm_thick_by_direct_absorption_percent": 0.6}, "structure": {"cell": {"a": 4.336, "c": 56.617}, "sites": [["Ca", "3a", 0, 0, 0], ["Pb", "6c", 0, 0, 0.4435], ["Br", "6c", 0, 0, 0.0799], ["Br", "6c", 0, 0, 0.1929], ["Br", "6c", 0, 0, 0.3068]], "relaxed_in": "r²SCAN+rVV10", "starting_structure": "a calculated one, made by putting other elements into a structure from the Materials Project or the Crystallography Open Database and relaxing it with the learned potential PET-OMat"}, "ground_state": {"method": "r²SCAN+rVV10", "program": "dft", "energy_above_hull_meV_per_atom": 31, "magnetic_order": "none"}, "notes_on_the_results": {"notes": ["Every transition is moved up by 0.50 eV, which makes the least direct gap 3.52 eV, as in HSE06. That is also its band gap.", "The transition across r²SCAN+rVV10's least direct gap, at Γ, is weak: its Kane energy 2|p|²/m is 0.73 eV, as a mean over polarisations (0.00 across c and 2.2 along c). The first transition at that point whose mean Kane energy is 1 eV or more lies 1.08 eV higher.", "Direct absorption that is under 1 per μm, but can still matter in a thick piece, begins at the least direct gap of 3.52 eV.", "Some polarisation reaches 1 per μm at 3.56 eV, and at 4.11 eV all of them do, a spread of 0.55 eV. By axis, it is first reached at 4.11 eV across c and 3.56 eV along c.", "Up to 11 eV, the mean ε₂, smoothed by 0.1 eV, has peaks of 10 at 5.7 eV, 6.3 at 6.8 eV, 2.9 at 8.5 eV and 3.3 at 10.1 eV.", "Spin–orbit coupling, which is left out, narrows the least direct gap by 0.57 eV, and may move the onsets by as much. A solar cell's efficiency could be far from this one.", "The remaining notes are on the crystal's structure and ground state.", "Another structure of this formula, one from Alexandria in space group C2/m, lies 18 meV per atom below the crystal."]}, "run_times": {"this_property": ["HSE06 single point with band energies (9 atoms, 25 k-points, bands at 4 k-points): 12 s on 16 vCPUs (Intel Xeon).", "r²SCAN+rVV10 single point with independent-particle optics (9 atoms, 64 k-points, 98 bands, k·p interpolation between the k-points): 16 s on 4 vCPUs (AMD EPYC).", "r²SCAN+rVV10 single point with independent-particle optics (9 atoms, 64 k-points, 1 k-point for the optics, 27 empty bands): 12 s on 4 vCPUs (AMD EPYC).", "Together these used 5.1 vCPU-minutes."]}}